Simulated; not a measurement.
{"material": "amorphous SiO₂/largely crystalline HfO₂ with an oxide layer of 75% Zr and 25% Na", "family": "dipole layers between amorphous silica and largely crystalline hafnia", "design": {"dopant": "Zr", "codopant": "Na", "share": 25}, "added_cations_1e14_per_cm2": {"Na": 1.81, "Zr": 5.44}, "method": "Learned potentials made this structure. NEP89 quenched the two films, and PET-MAD relaxed them, and then, with every mass set to 25 u, melted the middle of the stack at 5000 K, held it at 3200 K for 4.5 ps, cooled it to 1400 K in 9 ps and then to 100 K, and relaxed it. r²SCAN at 500 eV (PAW, Γ point, dipole correction) then relaxed it for up to 12 steps, towards 0.12 eV/Å. Atoms tagged 0 stayed where the potentials put them, and those tagged 2 moved as one body. The undoped stacks' and crystalline oxides' values were calculated beforehand in the DFT code, with the same PAW files. A threshold shift is the vacuum step of a blank, which is the same stack with a layer of HfO₂, less this stack's.", "check_against_measurements": "This method missed its check: for six elements, differences between mean shifts were 0.32 V off, where 0.25 was allowed and predicting no change gives 0.44. That supports a large change's direction, and not its size. The other quantities are unchecked. No measured shift was compared for Na. No measured shift was compared for Zr.", "limits": "There is no silicon channel, gate metal or fixed charge, and the layer was put at the interface by hand. The potentials have no explicit long-range electrostatics. PET-MAD's energies favour large dipoles more than r²SCAN's do, so it probably exaggerates differences between layers. The slab's free faces can set its gap. The melt's height is fixed by an assumed volume for each oxide, which the added thickness mostly repeats.", "note": "This is one small glass. Its step scatters from glass to glass by 0.6 to 1.2 V, depending on the layer, so only the mean of many is a prediction. A state's shares are as the DFT code divides it among the atoms, and another division would give other shares.", "zero_of_the_shifts": "The blank only adds HfO₂ to HfO₂, which should shift nothing, yet its vacuum step lies 0.26 ± 0.05 V from that of the stack with no layer, for an unknown cause. So the zero of these shifts is unsure by about that much, and those from the blank were mostly more negative than the measured ones.", "threshold_shift_of_all_cells_V": {"mean": -0.462, "standard_error": 0.076, "cells": 128, "mean_from_the_stack_with_no_layer": -0.198}, "r2SCAN": {"vacuum_step_hafnia_less_silica_eV": -1.242, "slab_gap_eV": 4.318, "highest_filled_state_shares": {"O": 0.95, "Si": 0.0, "Hf": 0.02, "Zr": 0.02, "Na": 0.0}, "lowest_empty_state_shares": {"O": 0.39, "Si": 0.0, "Hf": 0.51, "Zr": 0.1, "Na": 0.0}, "threshold_shift_V": 0.012, "largest_force_left_eV_per_angstrom": 0.204, "dopants": {"Na": {"effective_coordination_number": 3.03, "oxygen_bond_angstrom": 2.359, "share_of_its_oxygens_on_Si": 0.83, "share_of_its_oxygens_on_Hf": 0.33}, "Zr": {"effective_coordination_number": 5.18, "oxygen_bond_angstrom": 2.065, "share_of_its_oxygens_on_Si": 0.27, "share_of_its_oxygens_on_Hf": 0.62}}, "Si_O_Si_bridges": 43, "oxygens_on_one_Si": 10, "O_O_bonds": 0}, "structure_from_the_learned_potentials": {"cell_angstrom": [10.5, 10.5, 29.0], "elements": "O Si O O Si Si O O O O O Si O Si O Si O O Si O O O O Si Si O Si O Si O Si O O O Si Si O O Si O O O Si O Si O Si Si Si O O O Si Si O O O Si O O O O O O O Si O O O O O O O O O Hf Hf O O O O O O O O Hf O O O O O O O Hf O O O O O O Hf Hf O O O O Hf O Hf Hf O O O Hf Hf O O O O Hf O O O Hf O Hf O O O Hf Hf Hf O Hf O Hf O Hf Hf Hf Hf O O Hf Zr O O O O O O O Zr Zr O O O O O Zr Zr Zr O Na Na", "tags": "100000110010011000101101101111001010101110010001001100001110001000001010212211122222122112221212211112211111122111121221112122222222221111221111111111111111111111111", "positions_angstrom": [[8.576, 9.268, 9.634], [5.124, 1.172, 6.275], [5.323, 3.706, 8.613], [8.865, 1.651, 5.978], [7.66, 2.62, 6.496], [10.136, 1.412, 6.948], [7.783, 1.732, 12.594], [3.53, 0.345, 10.692], [8.237, 4.099, 6.244], [4.528, 6.225, 8.619], [10.362, 8.549, 12.547], [8.641, 9.618, 8.104], [7.549, 8.554, 5.253], [3.662, 3.691, 13.772], [3.076, 3.191, 12.33], [0.167, 6.698, 8.639], [8.772, 8.165, 7.402], [3.753, 8.69, 9.08], [2.858, 9.966, 9.453], [9.89, 0.076, 7.826], [9.614, 4.083, 10.344], [5.049, 2.929, 14.211], [0.75, 8.021, 7.842], [9.624, 7.444, 11.64], [2.484, 10.097, 11.772], [2.434, 0.303, 8.138], [7.348, 8.805, 10.579], [8.023, 7.75, 11.574], [2.22, 3.629, 11.009], [3.248, 4.255, 9.943], [5.025, 7.752, 8.663], [9.002, 6.321, 5.434], [6.353, 1.974, 10.338], [10.246, 2.674, 7.976], [9.831, 3.021, 14.46], [6.013, 2.256, 8.81], [1.516, 0.488, 12.664], [3.163, 4.462, 7.215], [10.112, 2.662, 9.68], [1.303, 4.871, 11.57], [7.01, 10.226, 11.231], [3.552, 1.296, 5.894], [1.809, 5.321, 6.913], [2.779, 3.171, 15.08], [9.44, 5.14, 6.462], [1.423, 5.681, 8.466], [2.34, 0.419, 6.529], [10.197, 4.591, 11.796], [8.935, 7.883, 5.794], [7.305, 10.165, 7.38], [1.706, 9.376, 10.476], [9.989, 3.447, 12.884], [4.047, 4.688, 8.607], [1.264, 8.144, 6.293], [5.156, 1.198, 7.912], [0.493, 4.634, 6.193], [6.164, 8.055, 9.776], [7.611, 1.252, 11.094], [9.041, 1.539, 10.26], [9.471, 5.82, 7.94], [0.996, 1.225, 6.123], [10.416, 8.448, 5.39], [9.611, 5.975, 12.367], [2.024, 6.709, 6.047], [6.22, 2.295, 5.784], [6.49, 9.203, 6.332], [7.465, 2.416, 8.101], [5.609, 8.139, 7.187], [10.291, 7.108, 10.159], [2.268, 9.375, 6.006], [1.169, 2.568, 10.299], [5.518, 10.246, 5.597], [4.334, 4.971, 23.697], [2.906, 4.762, 19.588], [6.818, 10.22, 21.93], [8.293, 3.22, 23.316], [9.581, 6.945, 19.474], [10.292, 7.606, 17.653], [5.818, 5.008, 16.221], [1.568, 3.217, 21.931], [4.336, 8.469, 23.694], [6.815, 3.221, 21.934], [9.541, 3.229, 21.729], [4.336, 1.47, 23.694], [10.259, 5.041, 19.94], [5.703, 4.971, 22.224], [4.294, 10.222, 21.737], [5.543, 1.46, 20.053], [8.278, 2.949, 14.884], [1.568, 6.717, 21.933], [1.894, 1.465, 23.744], [9.588, 1.472, 23.683], [0.3, 1.431, 20.074], [0.455, 4.968, 22.216], [2.943, 2.593, 17.574], [7.148, 8.471, 23.745], [1.893, 4.965, 23.746], [7.751, 6.31, 18.729], [0.358, 10.168, 17.999], [0.412, 2.945, 18.002], [1.75, 8.519, 17.408], [0.458, 8.466, 22.213], [4.29, 6.722, 21.738], [5.358, 3.014, 18.025], [5.165, 8.396, 20.081], [5.794, 10.478, 13.989], [6.906, 1.48, 18.344], [3.782, 5.304, 13.942], [6.612, 8.184, 18.397], [0.458, 1.466, 22.213], [7.149, 1.469, 23.744], [8.429, 0.171, 17.746], [8.693, 10.074, 14.743], [9.449, 10.246, 19.612], [4.055, 3.182, 19.613], [1.894, 8.468, 23.744], [0.606, 9.175, 15.54], [6.817, 6.72, 21.934], [1.571, 10.218, 21.928], [4.476, 2.154, 16.071], [5.261, 7.644, 14.669], [0.152, 8.548, 20.173], [9.587, 4.972, 23.69], [9.57, 3.158, 19.525], [9.588, 8.469, 23.685], [8.294, 6.718, 23.317], [4.288, 3.226, 21.739], [9.541, 6.721, 21.728], [7.146, 4.97, 23.747], [3.039, 3.216, 23.323], [8.295, 10.219, 23.314], [5.706, 1.47, 22.222], [9.544, 10.221, 21.728], [3.041, 10.216, 23.32], [8.175, 8.636, 19.594], [6.47, 4.87, 18.092], [2.554, 5.623, 16.687], [3.885, 6.492, 19.658], [3.04, 6.716, 23.323], [5.706, 8.471, 22.222], [4.337, 10.279, 19.636], [8.297, 1.464, 19.874], [5.495, 4.856, 19.977], [1.605, 3.967, 16.565], [4.285, 9.363, 14.531], [2.992, 1.462, 19.963], [2.892, 10.072, 18.249], [10.484, 1.546, 14.632], [3.198, 9.046, 12.803], [7.538, 8.228, 16.685], [3.71, 0.45, 15.715], [6.416, 1.51, 16.295], [4.303, 6.332, 15.766], [9.215, 9.226, 16.569], [5.833, 10.134, 18.286], [3.177, 8.164, 16.054], [5.132, 6.707, 18.012], [2.447, 7.553, 18.975], [7.946, 3.464, 18.346], [7.333, 1.082, 14.455], [0.146, 10.165, 13.887], [1.635, 1.244, 18.487], [0.111, 4.152, 15.33], [2.446, 6.782, 12.532], [6.854, 4.533, 14.254]]}, "structure_after_r2SCAN": {"cell_angstrom": [10.5, 10.5, 29.0], "elements": "O Si O O Si Si O O O O O Si O Si O Si O O Si O O O O Si Si O Si O Si O Si O O O Si Si O O Si O O O Si O Si O Si Si Si O O O Si Si O O O Si O O O O O O O Si O O O O O O O O O Hf Hf O O O O O O O O Hf O O O O O O O Hf O O O O O O Hf Hf O O O O Hf O Hf Hf O O O Hf Hf O O O O Hf O O O Hf O Hf O O O Hf Hf Hf O Hf O Hf O Hf Hf Hf Hf O O Hf Zr O O O O O O O Zr Zr O O O O O Zr Zr Zr O Na Na", "tags": "100000110010011000101101101111001010101110010001001100001110001000001010212211122222122112221212211112211111122111121221112122222222221111221111111111111111111111111", "positions_angstrom": [[8.589, 9.229, 9.628], [5.124, 1.172, 6.275], [5.323, 3.706, 8.613], [8.865, 1.651, 5.978], [7.66, 2.62, 6.496], [10.136, 1.412, 6.948], [7.791, 1.593, 12.57], [3.5, 0.355, 10.675], [8.237, 4.099, 6.244], [4.528, 6.225, 8.619], [10.41, 8.408, 12.482], [8.641, 9.618, 8.104], [7.549, 8.554, 5.253], [3.46, 3.586, 13.617], [2.823, 3.018, 12.24], [0.167, 6.698, 8.639], [8.772, 8.165, 7.402], [3.753, 8.69, 9.08], [2.85, 9.962, 9.442], [9.89, 0.076, 7.826], [9.49, 3.984, 10.372], [4.806, 2.734, 13.926], [0.75, 8.021, 7.842], [9.574, 7.351, 11.617], [2.495, 10.045, 11.74], [2.434, 0.303, 8.138], [7.338, 8.775, 10.546], [8.001, 7.759, 11.588], [2.111, 3.581, 10.91], [3.208, 4.233, 9.923], [5.025, 7.752, 8.663], [9.002, 6.321, 5.434], [6.336, 2.016, 10.348], [10.246, 2.674, 7.976], [9.716, 2.882, 14.478], [6.013, 2.256, 8.81], [1.518, 0.35, 12.693], [3.163, 4.462, 7.215], [10.029, 2.61, 9.653], [1.194, 4.827, 11.469], [6.905, 10.205, 11.093], [3.552, 1.296, 5.894], [1.809, 5.321, 6.913], [2.673, 3.286, 15.058], [9.44, 5.14, 6.462], [1.423, 5.681, 8.466], [2.34, 0.419, 6.529], [10.117, 4.503, 11.801], [8.935, 7.883, 5.794], [7.305, 10.165, 7.38], [1.694, 9.35, 10.44], [9.982, 3.395, 12.935], [4.047, 4.688, 8.607], [1.264, 8.144, 6.293], [5.156, 1.198, 7.912], [0.493, 4.634, 6.193], [6.172, 7.98, 9.77], [7.564, 1.204, 11.056], [8.98, 1.457, 10.197], [9.471, 5.82, 7.94], [0.996, 1.225, 6.123], [10.416, 8.448, 5.39], [9.496, 5.885, 12.33], [2.024, 6.709, 6.047], [6.22, 2.295, 5.784], [6.49, 9.203, 6.332], [7.465, 2.416, 8.101], [5.609, 8.139, 7.187], [10.259, 7.06, 10.15], [2.268, 9.375, 6.006], [1.086, 2.506, 10.22], [5.518, 10.246, 5.597], [3.927, 4.386, 23.328], [2.573, 4.291, 18.88], [6.411, 9.635, 21.56], [7.886, 2.636, 22.947], [9.255, 6.371, 19.13], [10.106, 6.998, 17.344], [5.363, 4.42, 15.99], [1.161, 2.632, 21.561], [3.929, 7.884, 23.324], [6.408, 2.636, 21.564], [9.134, 2.644, 21.36], [3.929, 0.885, 23.324], [9.954, 4.475, 19.621], [5.296, 4.386, 21.854], [3.887, 9.637, 21.367], [5.091, 0.81, 19.687], [8.146, 2.838, 14.839], [1.162, 6.132, 21.563], [1.487, 0.88, 23.374], [9.181, 0.888, 23.313], [-0.081, 0.863, 19.699], [0.048, 4.383, 21.846], [2.652, 2.175, 17.28], [6.741, 7.887, 23.375], [1.486, 4.38, 23.376], [7.439, 5.748, 18.398], [-0.034, 9.622, 17.691], [0.152, 2.531, 17.759], [1.608, 7.899, 17.006], [0.051, 7.881, 21.844], [3.883, 6.138, 21.369], [5.049, 2.473, 17.794], [4.98, 7.808, 19.752], [5.974, 10.156, 13.847], [6.519, 0.871, 18.083], [3.609, 5.203, 13.618], [6.374, 7.706, 18.022], [0.052, 0.882, 21.843], [6.742, 0.884, 23.374], [7.984, -0.53, 17.446], [8.681, 9.684, 14.562], [9.109, 9.677, 19.274], [3.655, 2.585, 19.249], [1.487, 7.884, 23.375], [0.536, 8.72, 15.353], [6.41, 6.135, 21.565], [1.164, 9.633, 21.558], [4.313, 1.979, 15.786], [5.267, 7.291, 14.561], [-0.168, 7.962, 19.811], [9.18, 4.388, 23.32], [9.22, 2.6, 19.196], [9.182, 7.884, 23.315], [7.887, 6.134, 22.948], [3.882, 2.641, 21.369], [9.134, 6.136, 21.359], [6.74, 4.385, 23.378], [2.632, 2.631, 22.953], [7.888, 9.634, 22.945], [5.299, 0.885, 21.853], [9.137, 9.636, 21.359], [2.634, 9.632, 22.951], [7.875, 8.037, 19.304], [6.151, 4.328, 17.818], [2.151, 5.78, 16.622], [3.617, 6.03, 19.273], [2.633, 6.131, 22.953], [5.3, 7.886, 21.852], [3.826, 9.562, 19.192], [7.927, 0.878, 19.537], [5.082, 4.335, 19.642], [1.498, 3.855, 16.706], [4.383, 9.132, 14.352], [2.57, 0.868, 19.569], [2.55, 9.726, 17.614], [10.216, 1.324, 14.576], [3.283, 8.93, 12.633], [7.389, 7.566, 16.35], [3.631, 0.272, 15.264], [6.245, 1.227, 16.046], [4.106, 6.065, 15.479], [9.032, 8.614, 16.283], [5.379, 9.539, 17.865], [3.135, 7.923, 15.702], [4.88, 6.253, 17.66], [2.535, 7.616, 18.877], [7.593, 2.913, 18.084], [7.439, 0.827, 14.41], [0.146, 9.938, 13.838], [1.253, 0.74, 18.055], [0.026, 3.911, 15.435], [2.495, 6.747, 12.148], [6.626, 4.258, 14.021]]}, "run_times": ["melt and quench of 2 cells with the learned potential PET-MAD, 64 runs (165 atoms): 2,110 to 6,546 s each on 4 vCPUs (AMD EPYC, Intel Xeon).", "r²SCAN relaxation, 128 runs (165 atoms): 109 to 1,124 s each on 16 vCPUs (AMD EPYC, Intel Xeon).", "HSE06 single point, 4 runs (165 atoms): 453 to 757 s each on 16 vCPUs (AMD EPYC)."]}